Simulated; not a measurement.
{"formula": "Ti2Fe3Pt4", "space_group": "C2/m", "property": "plasma frequency and Fermi velocity", "method": {"name": "r²SCAN", "program": "The DFT code and BoltzTraP2 26.3.1", "known_error": "In our tests on 28 metals, its plasma frequencies missed the measured ones by 13% in the median and were mostly too high, most of all in the magnets Fe and FeSn, at 1.7 and 2.6 times the measured."}, "notes": ["BoltzTraP2 interpolated the bands from 3682 irreducible k-points. The sums over the Fermi surface are at 300 K, without spin–orbit coupling. The plasma frequency is Drude's, unscreened. All electrons are taken to have one mean free path λ, which isn't calculated. Correlations that make electrons heavier are left out.", "These are the figures of the magnetic order that is given, and can change much with that order.", "The remaining notes are on the crystal's structure and ground state.", "r²SCAN puts the magnetic metals Cr, Fe and Co too low in energy beside many of their compounds, so one that has been made can seem unstable, most of all where that element is among its competing phases.", "r²SCAN can give a metal moments that are too large, or that the real one lacks, and can choose the wrong order."], "structure": {"cell": {"a": 8.61, "b": 3.825, "c": 8.166, "beta": 106.58}, "sites": [["Ti", "4i", 0.3363, 0, 0.7823], ["Fe", "2a", 0, 0, 0], ["Fe", "4i", 0.3355, 0, 0.4494], ["Pt", "4i", 0.0053, 0, 0.3346], ["Pt", "4i", 0.3314, 0, 0.1133]], "relaxed_in": "r²SCAN", "starting_structure": "a calculated one from the Alexandria database"}, "values": {"plasma_frequency_eV": 3.37, "rms_fermi_velocity_1e5_m_per_s": 3.24, "resistivity_times_mean_free_path_1e-16_ohm_m2": 15.6, "lowest_plasma_frequency_eV": 2.95, "highest_plasma_frequency_eV": 3.68, "resistivity_times_mean_free_path_along_best_axis_1e-16_ohm_m2": 12.7, "resistivity_times_mean_free_path_along_worst_axis_1e-16_ohm_m2": 21.5, "spin_polarisation_of_current_percent": 13}, "ground_state": {"method": "r²SCAN", "program": "dft", "energy_above_hull_meV_per_atom": 76, "magnetic_order": "ferromagnetic"}, "notes_on_the_results": {"notes": ["The plasma frequency is 3.68 eV along b, 3.45 at 10° from c and 2.95 at 10° from the normal to the bc plane, with a root mean square of 3.37.", "The resistivity times λ is 12.7 × 10⁻¹⁶ Ω m² along b, 15.0 at 9° from c and 21.5 at 9° from the normal to the bc plane, with a harmonic mean of 15.6.", "The mean plasma frequency is 2.53 eV for the majority spin and 2.23 eV for the minority spin, which add in squares. In these sums the two spins have 0.23 and 0.37 states per eV and atom, with root-mean-square velocities of 3.93 and 2.72 × 10⁵ m/s. With one relaxation time, the current's spin polarisation is 13%, in favour of the majority spin."]}, "run_times": {"this_property": ["r²SCAN single point with band energies, 16 runs (9 atoms, 675 k-points, spin-polarised): from 26 s (bands at 460 k-points) to 48 s (bands at 320 k-points) on 16 vCPUs, summing to 9.2 min.", "BoltzTraP2, band interpolation and Boltzmann transport, 3 runs (9 atoms, 14 bands): from 6 s (164 irreducible k-points) to 15 s (1,214 irreducible k-points) on 4 vCPUs (AMD EPYC), summing to 29 s.", "BoltzTraP2, band interpolation and Boltzmann transport (9 atoms, 14 bands, 3,682 irreducible k-points): 38 s on 32 vCPUs (Intel Xeon).", "Together these used 2.8 vCPU-hours."]}}